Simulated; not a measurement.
{"formula": "AgCNH2S2", "space_group": "I-42d", "property": "Seebeck coefficient against doping and temperature", "of": {"carriers": "electrons"}, "method": {"name": "Boltzmann equation at a constant relaxation time, on r²SCAN's bands with spin–orbit coupling", "program": "The DFT code and BoltzTraP2 26.3.1", "known_error": "In our only tests with gaps over 1 eV in r²SCAN, on three oxides and TiCoSb, whose gaps reach 2.2 eV, it fell short of all 14 measured coefficients, typically by a third."}, "notes": ["BoltzTraP2 interpolated the bands from 100 k-points that symmetry leaves distinct, and misses further points near the edges by about 2 meV.", "Each mass is that of one parabolic band with as many electrons and the same conductivity or Seebeck coefficient.", "The values without an axis are for grains of all orientations side by side.", "While one sign of carrier conducts, the coefficient depends on how the relaxation time changes with energy, and not on its length. The second set of values has scattering in proportion to the density of states, which in doped crystals missed measurements by more, nearly always falling short, and sometimes had the wrong sign.", "The highest power factor is sought among the dopings of 10¹⁷ to 10²¹ per cm³ that give the coefficient the carriers' own sign, and leave the Fermi level within 0.5 eV of the gap.", "Doping only moves the Fermi level in the static crystal's bands, which is crude at 10²¹ per cm³. Phonon drag and polarons are left out, and whether the crystal can be so doped or so heated isn't calculated.", "The remaining notes are on the crystal's structure and ground state.", "r²SCAN puts Cu's and Ag's filled d levels too high, so such a compound's gap is typically 0.6 to 1.1 eV too narrow, and can close."], "structure": {"cell": {"a": 8.057, "c": 12.046}, "sites": [["Ag", "8c", 0, 0, 0.151], ["C", "8d", 0.369, 0.25, 0.125], ["N", "8d", 0.5327, 0.25, 0.125], ["H", "16e", 0.0975, 0.6558, 0.589], ["S", "16e", 0.1006, 0.734, 0.9509]], "relaxed_in": "r²SCAN", "starting_structure": "a calculated one from the Materials Project"}, "values": {"net_doping_per_cm3": [1e+18, 1e+19, 1e+20, 1e+21], "seebeck_coefficient_microvolt_per_K": {"300 K": [-514, -318, -140, -32], "600 K": [-606, -409, -218, -60], "900 K": [-656, -458, -263, -84]}, "seebeck_coefficient_with_scattering_by_density_of_states_microvolt_per_K": {"300 K": [-458, -264, -95, 4], "600 K": [-547, -350, -162, -7], "900 K": [-598, -400, -206, -28]}, "seebeck_coefficient_by_axis_microvolt_per_K": {"a": {"300 K": [-513, -316, -138, -30], "600 K": [-602, -405, -214, -53], "900 K": [-650, -452, -256, -75]}, "c": {"300 K": [-516, -320, -144, -36], "600 K": [-613, -415, -225, -70], "900 K": [-665, -467, -272, -96]}}, "conductivity_over_relaxation_time_1e18_per_ohm_m_s": {"300 K": [0.036, 0.36, 3.4, 25], "600 K": [0.032, 0.32, 3.0, 21], "900 K": [0.026, 0.26, 2.5, 17]}, "conductivity_over_relaxation_time_by_axis_1e18_per_ohm_m_s": {"a": {"300 K": [0.034, 0.34, 3.2, 22], "600 K": [0.029, 0.29, 2.8, 18], "900 K": [0.023, 0.23, 2.2, 15]}, "c": {"300 K": [0.041, 0.41, 3.9, 31], "600 K": [0.037, 0.37, 3.6, 27], "900 K": [0.032, 0.31, 3.0, 23]}}, "fermi_level_above_the_conduction_band_bottom_eV": {"300 K": [-0.09, -0.03, 0.05, 0.25], "600 K": [-0.24, -0.12, 0.01, 0.23], "900 K": [-0.42, -0.24, -0.05, 0.2]}, "conductivity_mass_in_electron_masses": {"300 K": [0.78, 0.78, 0.82, 1.1], "600 K": [0.89, 0.89, 0.92, 1.3], "900 K": [1.1, 1.1, 1.1, 1.6]}, "seebeck_mass_in_electron_masses": {"300 K": [1.2, 1.2, 1.2, 1.1], "600 K": [1.2, 1.2, 1.2, 1.0], "900 K": [1.2, 1.2, 1.2, 0.99]}, "highest_power_factor_over_relaxation_time_1e10_W_per_m_K2_s": {"300 K": 6.8, "600 K": 16, "900 K": 21}, "doping_at_that_power_factor_per_cm3": {"300 K": 1e+20, "600 K": 2e+20, "900 K": 3e+20}, "seebeck_coefficient_at_that_power_factor_microvolt_per_K": {"300 K": -128, "600 K": -158, "900 K": -176}, "gap_of_these_bands_eV": 2.16}, "ground_state": {"method": "r²SCAN", "program": "dft", "energy_above_hull_meV_per_atom": 76, "magnetic_order": "none"}, "notes_on_the_results": {"notes": ["The bands have a gap of 2.16 eV, against a gap of 2.18 eV without spin–orbit coupling.", "Within 0.3 eV of their bottom, the conduction bands have minima at a point near k = (0, 0, 0.57) (2 valleys). Here k is in the reciprocal axes of the conventional cell. Valleys with a barrier of under 15 meV between them count as one."]}, "run_times": {"this_property": ["r²SCAN+SOC single point with band energies, 3 runs (28 atoms, 3×3×3 k-mesh): from 33 s (bands at 18 k-points) to 2.0 min (bands at 85 k-points) on 16 vCPUs (Intel Xeon), summing to 3.2 min.", "BoltzTraP2, band interpolation and Boltzmann transport (28 atoms, 26 bands, 100 irreducible k-points): 8 s on 4 vCPUs (AMD EPYC).", "BoltzTraP2, band interpolation and search for valleys (28 atoms, 26 bands, 100 irreducible k-points): 3 s on 4 vCPUs (AMD EPYC).", "Together these used 52 vCPU-minutes."]}}